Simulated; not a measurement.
{"formula": "MgMnPt6", "space_group": "P4/mmm", "property": "relaxed structure and formation energy", "method": {"name": "r²SCAN", "program": "our DFT code", "known_error": "On magnetic metals in our tests, it missed measured formation enthalpies by 0.08 eV per atom and volumes by 2% on average. Its competing phases and elements may have used any of our builds. Put on one zero, their energies agreed within 0.13 meV per atom in nine of ten, but about one magnetic run in fifty ended in another state."}, "notes": ["A learned potential took the relaxation's first steps, and DFT finished it. No distortion of lower symmetry was looked for, except any that an order of spins or orbitals brings, so the crystal may be unstable against one.", "The values with spin–orbit coupling rest on a further run, with no atom moved and the spins started along c. All the others leave it out. In our tests on six compounds, our DFT code and VASP differed by 0.01 eV per atom on average in the coupling's effect on the formation energy.", "The hull is built from a list of measured and predicted phases of these elements, in the same method. Most of those were relaxed by a learned potential and then loosely by DFT, which in a few left the potential's cell as it was.", "In our tests the cohesive energies of 22 transition metals missed by 0.4 eV per atom on average, and a compound carries its elements' errors in proportion.", "The states at the Fermi level are averaged over about 0.1 eV.", "A label such as Pt1 counts that element's sites, in the structure's order.", "The formation energy is relative to hcp Mg, antiferromagnetic δ-Mn (lower in r²SCAN than its usual form) and fcc Pt.", "Our list of phases has no other structure of this formula, so none was compared.", "r²SCAN can give a metal moments that are too large, or that the real one lacks, and can choose the wrong order."], "values": {"formation_energy_eV_per_atom": -0.572, "energy_above_hull_meV_per_atom": 0, "cohesive_energy_eV_per_atom": 5.45, "band_gap_eV": 0.0, "states_at_fermi_level_per_eV_per_atom": 0.76, "unenhanced_sommerfeld_coefficient_mJ_per_K2_per_mol_of_atoms": 1.8, "density_g_per_cm3": 17.25, "volume_Å3_per_atom": 15.04, "magnetic_order": "ferromagnetic", "kind_of_order_is_decided_in_this_method": true, "net_moment_μB_per_formula_unit": 4.35, "formation_energy_with_spin_orbit_eV_per_atom": -0.545, "band_gap_with_spin_orbit_eV": 0.0, "states_at_fermi_level_with_spin_orbit_per_eV_per_atom": 0.75, "dimensions_of_bonding": 3, "is_polar": false, "nearest_neighbours_Å": {"Mn–Pt": 2.76, "Pt–Pt": 2.76, "Mg–Pt": 2.77}, "neighbours": {"Mg": "12 Pt (4 at 2.77 and 8 at 2.78 Å) [cuboctahedron]", "Mn": "12 Pt (8 at 2.76 and 4 at 2.77 Å) [cuboctahedron]", "Pt1": "4 Mg at 2.77 Å and 8 Pt at 2.78 Å [cuboctahedron]", "Pt2": "8 Pt at 2.76 Å and 4 Mn at 2.77 Å [cuboctahedron]", "Pt3": "2 Mn at 2.76 Å, 8 Pt (2 at 2.76, 4 at 2.77 and 2 at 2.78 Å) and 2 Mg at 2.78 Å [cuboctahedron]"}, "shortest_distances_of_other_pairs_Å": {"Mg–Mg": 3.92, "Mn–Mn": 3.92, "Mg–Mn": 3.92}, "lowest_mixture_of_other_formulas": [{"formula": "MgMn2Pt9", "space_group": "P4/mmm", "share_of_atoms": 0.643, "formation_energy_eV_per_atom": -0.553, "structure_is_from": "Alexandria"}, {"formula": "Mg4MnPt15", "space_group": "P4/mmm", "share_of_atoms": 0.357, "formation_energy_eV_per_atom": -0.605, "structure_is_from": "Alexandria"}], "energy_above_that_mixture_meV_per_atom": 0}, "structure": {"cell": {"a": 3.916, "c": 7.847}, "sites": [["Mg", "1a", 0, 0, 0], ["Mn", "1b", 0, 0, 0.5], ["Pt", "1c", 0.5, 0.5, 0], ["Pt", "1d", 0.5, 0.5, 0.5], ["Pt", "4i", 0, 0.5, 0.2521]], "relaxed_in": "r²SCAN", "before_relaxation": {"source": "a calculated one from the Alexandria database", "space_group": "P4/mmm", "cell": {"a": 3.939, "c": 7.904}, "sites": [["Mg", "1a", 0, 0, 0], ["Mn", "1b", 0, 0, 0.5], ["Pt", "1c", 0.5, 0.5, 0], ["Pt", "1d", 0.5, 0.5, 0.5], ["Pt", "4i", 0, 0.5, 0.2533]]}}, "notes_on_the_results": {"notes": ["The relaxed crystal is itself among the listed phases, one from Alexandria."]}, "run_times": {"relaxation_and_ground_state": ["The learned potential PET-OMat, first guess at the structure, which DFT may not use (8 atoms): 9 s on 4 vCPUs (AMD EPYC).", "Our DFT code, r²SCAN single point, 10 runs (spin-polarised): from 7 s (8 atoms, 64 k-points) to 37 s (16 atoms, 196 k-points, light settings) on 4 vCPUs (AMD EPYC), summing to 3.9 min.", "Our DFT code, r²SCAN single point, 5 runs (spin-polarised): from 17 s (16 atoms, 192 k-points, light settings) to 63 s (32 atoms, 196 k-points) on 16 vCPUs (AMD EPYC), summing to 2.4 min.", "Our DFT code, r²SCAN relaxation, 2 runs (spin-polarised): 8 s (8 atoms, 294 k-points, 5 steps) and 44 s (16 atoms, 392 k-points, 4 steps) on 16 vCPUs (AMD EPYC).", "Our DFT code, r²SCAN single point with band energies (8 atoms, 784 k-points, bands at 186 k-points, spin-polarised): 13 s on 16 vCPUs (AMD EPYC).", "Our DFT code, r²SCAN single point with density of states (8 atoms, 144 k-points, 1,152-point k-mesh for the density of states, spin-polarised): 23 s on 4 vCPUs (AMD EPYC).", "Our DFT code, r²SCAN+SOC single point with density of states (8 atoms, 144 k-points, 1,152-point k-mesh for the density of states): 21 s on 16 vCPUs (AMD EPYC).", "Together these used 80 vCPU-minutes."]}}